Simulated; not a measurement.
{"formula": "ScAlN2", "space_group": "Pmc2_1", "property": "quasiparticle band gap", "method": {"name": "G₀W₀ from r²SCAN, without phonons or spin–orbit coupling", "program": "dft", "known_error": "In our tests on 44 semiconductors without heavy atoms, none an oxide, G₀W₀ from r²SCAN missed the measured band gap by 0.15 eV on average, and was more often too wide."}, "notes": ["Excitons absorb light below this gap: by some tens of meV in a covalent semiconductor, by up to several tenths of an eV in an oxide, and by 1 to 4 eV where molecular ions or separate groups, such as NO₂⁻ or VO₄³⁻, hold them.", "The DFT code gives the quasiparticle levels, and our own scripts extrapolate them in plane waves and k-points and interpolate them onto a denser mesh of k-points.", "Coordinates of k are in the reciprocal axes of the conventional cell."], "values": {"band_gap_eV": 4.5, "gap_type": "indirect", "valence_top_at": "zone-boundary point k = (0.5, 0.5, 0)", "conduction_bottom_at": "Γ", "least_direct_gap_eV": 4.58, "least_direct_gap_at": "Γ", "numerical_error_eV": 0.06, "quasiparticle_weight_at_valence_top": 0.77, "quasiparticle_weight_at_conduction_bottom": 0.81, "gap_between_the_same_states_in_r²SCAN_eV": 3.51, "gap_between_the_same_states_with_bare_exchange_eV": 11.2}, "structure": {"cell": {"a": 3.323, "b": 5.904, "c": 4.952}, "sites": [["Sc", "2a", 0, 0.1755, 0], ["Al", "2b", 0.5, 0.3403, 0.4814], ["N", "2a", 0, 0.1831, 0.5643], ["N", "2b", 0.5, 0.3594, 0.1015]], "relaxed_in": "r²SCAN", "starting_structure": "an ordered model of a disordered alloy, made by putting other elements into a structure from the Materials Project or the Crystallography Open Database and relaxing it with the learned potential PET-OMat"}, "ground_state": {"method": "r²SCAN", "program": "dft", "energy_above_hull_meV_per_atom": 197, "band_gap_eV": 3.42, "magnetic_order": "none"}, "notes_on_the_results": {"notes": ["In r²SCAN the conduction-band bottom lies elsewhere, at the zone-boundary point k = (0.5, 0.5, 0). G₀W₀ puts the band there 0.18 eV above its own bottom.", "On 64 k-points, with the screening and the empty bands cut off at 100 eV, G₀W₀'s gap is an unconverged 4.19 eV. Extrapolating the mesh, from 32 and 64 points, changes that by −0.01 eV. Extrapolating the basis, by runs with harder PAW files and cutoffs of up to 400 eV on a coarser mesh, and by a remainder that is fitted to higher cutoffs in small cells, changes it by +0.31 eV. The numerical error is about ±0.06 eV, mostly from the basis.", "The remaining notes are on the crystal's structure and ground state.", "Another structure of this formula, one from the Materials Project in space group Pna2_1, lies 20 meV per atom below the crystal."]}, "run_times": {"this_property": ["G₀W₀@r²SCAN quasiparticle energies with their ground state, 6 runs (8 atoms): from 13 s (4 k-points, 245 bands, 100 eV screening cutoff) to 5.2 min (4 k-points, 1,797 bands, 400 eV screening cutoff) on 4 vCPUs (Intel Xeon), summing to 9.8 min.", "r²SCAN single point with band energies (8 atoms, 90 k-points, bands at 17 k-points): 3 s on 4 vCPUs (AMD EPYC 9R45).", "Together these used 39 vCPU-minutes."]}}